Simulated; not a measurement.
{"formula": "C24H16Cd2N14O6", "space_group": "P-1", "property": "band gap under pressure", "method": {"name": "r²SCAN+rVV10, from cells of slightly less and more volume with the shape and atoms relaxed, at 0 K", "program": "dft", "known_error": "In our tests of r²SCAN on nine mostly stiff crystals without moments, the gap's dE/d ln V was on average 1.0 eV from the measured one and its dE/dP 7 meV per GPa, though a soft crystal's error per GPa can be many times that."}, "notes": ["Its molecules, chains or layers are only weakly bound to one another, so the modulus, and any slope per GPa, is rough.", "The remaining notes are on the crystal's structure and ground state.", "r²SCAN makes azides too stable beside N₂. So an azide can seem stable though the real one would release energy by giving off N₂.", "The gap in r²SCAN+rVV10 is typically 20 to 30% too narrow, by our tests."], "caution": "Some of these results are doubtful; see the notes after them.", "structure": {"cell": {"a": 6.23, "b": 10.578, "c": 11.121, "alpha": 107.81, "beta": 95.4, "gamma": 107.08}, "sites": [["Cd", "2i", 0.1877, 0.3174, 0.1973], ["C", "2i", 0.0496, 0.5623, 0.1315], ["C", "2i", 0.0888, 0.3969, 0.9468], ["C", "2i", 0.1243, 0.6232, 0.2738], ["C", "2i", 0.1541, 0.7628, 0.3445], ["C", "2i", 0.1967, 0.2875, 0.9031], ["C", "2i", 0.2255, 0.8116, 0.4771], ["C", "2i", 0.2455, 0.585, 0.4583], ["C", "2i", 0.2698, 0.7212, 0.5355], ["C", "2i", 0.2866, 0.1055, 0.9435], ["C", "2i", 0.2897, 0.2669, 0.793], ["C", "2i", 0.3736, 0.0739, 0.8316], ["C", "2i", 0.3755, 0.1567, 0.7561], ["O", "2i", 0.2015, 0.2735, 0.3938], ["O", "2i", 0.2156, 0.1025, 0.2299], ["O", "2i", 0.2086, 0.0783, 0.4174], ["N", "2i", 0.1298, 0.4603, 0.074], ["N", "2i", 0.1744, 0.537, 0.3306], ["N", "2i", 0.2013, 0.21, 0.9789], ["N", "2i", 0.2179, 0.7606, 0.8555], ["N", "2i", 0.2081, 0.1495, 0.3485], ["N", "2i", 0.3149, 0.6813, 0.8172], ["N", "2i", 0.4111, 0.6015, 0.778], ["H", "2i", 0.1282, 0.8348, 0.2984], ["H", "2i", 0.2452, 0.9195, 0.5325], ["H", "2i", 0.2829, 0.5116, 0.4998], ["H", "2i", 0.2833, 0.0446, 1.0065], ["H", "2i", 0.2933, 0.3348, 0.7369], ["H", "2i", 0.3241, 0.7553, 0.6387], ["H", "2i", 0.4401, 0.9876, 0.8067], ["H", "2i", 0.4418, 0.1368, 0.6684]], "relaxed_in": "r²SCAN+rVV10", "starting_structure": "a measured one from the Crystallography Open Database"}, "values": {"gap_slope_with_pressure_meV_per_GPa": 50.5, "gap_slope_with_log_volume_eV": -0.74, "least_direct_gap_slope_with_log_volume_eV": -0.83, "hydrostatic_bulk_modulus_GPa": 14.6}, "ground_state": {"method": "r²SCAN+rVV10", "program": "dft", "energy_above_hull_meV_per_atom": 384, "band_gap_eV": 2.12, "magnetic_order": "none"}, "notes_on_the_results": {"notes": ["With 2% less and more volume (steps of 0.02 in ln V), and the shape and atoms relaxed, the pressure changes by +0.31 and −0.27 GPa, which is a bulk modulus of 14.6 GPa. Each 1% of volume changes a by 0.15%, b by 0.27% and c by 0.33%, and the angles too.", "The r²SCAN+rVV10 gap changes by +13 meV when squeezed and by −17 meV when stretched, so dE/d ln V is −0.74 eV and dE/dP is 50.5 meV per GPa.", "The least direct gap changes by +14 meV when squeezed and by −19 meV when stretched, so its dE/d ln V is −0.83 eV and its dE/dP is 57.1 meV per GPa.", "A slope of under 1 eV in the volume is within the method's error, so even its sign is unsure.", "The remaining notes are on the crystal's structure and ground state.", "Its volume ends 6% smaller than in the measured structure from which it began. The calculation leaves out thermal and zero-point expansion."]}, "run_times": {"this_property": ["r²SCAN+rVV10 relaxation in a fixed cell, 11 runs (62 atoms, 72 k-points): from 47 s (1 step) to 4.2 min (11 steps) on 16 vCPUs (Intel Xeon), summing to 30 min.", "r²SCAN+rVV10 single point with band energies, 3 runs (62 atoms, 16 k-points, bands at 50 k-points): 25 to 46 s each on 16 vCPUs (Intel Xeon), summing to 97 s.", "Together these used 8.3 vCPU-hours."]}}